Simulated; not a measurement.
{"formula": "Nb3AsSe3", "space_group": "P6_3/m", "property": "Bader charges", "method": {"name": "r²SCAN, with Bader's analysis of the density", "program": "our DFT code", "known_error": "In our tests on over 100 crystals, our DFT code's and VASP's mean charges of an element differed by 0.01 e in the median, and by about 0.3 e at most, in perchlorates, where our DFT code's match a calculation with all the electrons."}, "notes": ["A Bader charge is not an oxidation state: in a salt it's usually smaller, and in an alloy it also counts how the atoms share the space.", "Our own script averages the atoms' charges, and gives any maximum of the density on a bond between two like atoms of a non-metal or metalloid to those atoms.", "Electrons between the atoms, as in an electride, count as an atom's unless the density has a maximum there."], "structure": {"cell": {"a": 9.965, "c": 3.543}, "sites": [["Nb", "6h", 0.4924, 0.1179, 0.25], ["As", "2c", "1/3", "2/3", 0.25], ["Se", "6h", 0.3391, 0.2855, 0.25]], "relaxed_in": "r²SCAN", "starting_structure": "a calculated one, made by putting other elements into a structure from the Materials Project or the Crystallography Open Database and relaxing it with the learned potential PET-OMat"}, "values": {"mean_charges_e": {"Nb": 1.27, "As": -1.2, "Se": -0.87}, "mean_basin_volumes_Å3": {"Nb": 14.3, "As": 21.3, "Se": 27.1}}, "ground_state": {"method": "r²SCAN", "program": "our DFT code", "energy_above_hull_meV_per_atom": 3, "magnetic_order": "none"}, "notes_on_the_results": {"notes": ["The basins leave out 5% of the cell, where the density is under 0.001 electrons per bohr³."]}, "run_times": {"this_property": ["Our DFT code, r²SCAN single point with Bader charges (14 atoms, 350 k-points): 14 s on 16 vCPUs (AMD EPYC)."]}}